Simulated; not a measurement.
{"formula": "C8H16Au2N8Ni", "space_group": "C2/m", "property": "electric field gradients and quadrupole couplings", "method": {"name": "r²SCAN+rVV10", "program": "our DFT code", "known_error": "These runs use our DFT code's usual PAW data, as the ground state did."}, "notes": ["The gradients are for atoms at rest. Vzz is the tensor's principal value of largest size. A coupling is the size of eQVzz/h, for the isotope's tabulated quadrupole moment Q (Stone, IAEA, INDC(NDS)-0833, 2021). A site's number counts its element's sites in the structure's order.", "Spin–orbit coupling is left out, which can move the gradients at and beside Au. In our tests it moved some heavy elements' by next to nothing, and Bi's in Bi₂Se₃ by over half.", "The gradients are those of the magnetic state, whose order, uneven filling of the orbitals or slight distortion can give a site a gradient or an asymmetry that the structure's symmetry forbids. Where it makes a site's atoms differ, the largest is given. An NQR line leaves out the hyperfine field of that order, which would split it.", "Our tests had no ²H, and no ¹⁴N in a molecule. Where water or a CH₃, NH₃ or NH₄ group turns, a measured coupling is an average, and can be far smaller.", "The remaining notes are on the crystal's structure and ground state.", "Without a U, the gap in r²SCAN+rVV10 of a compound with moments on an open d shell can be several times too narrow.", "r²SCAN+rVV10 can choose the wrong magnetic order, or give one to a crystal that really has none."], "caution": "The crystal's structure or ground state is in some doubt; see the notes after the results.", "values": {"sites": {"Ni": {"Vzz_1e21_V_per_m2": 6.49, "asymmetry": 0.03, "isotope": "61Ni", "quadrupole_coupling_size_MHz": 25.4, "highest_NQR_line_MHz": 12.7}, "Au1": {"Vzz_1e21_V_per_m2": -84.4, "asymmetry": 0.16, "Vzz_axis": "towards a neighbouring C", "isotope": "197Au", "quadrupole_coupling_size_MHz": 1117, "highest_NQR_line_MHz": 561}, "Au2": {"Vzz_1e21_V_per_m2": -87.6, "asymmetry": 0.28, "Vzz_axis": "along b (towards a neighbouring C)", "isotope": "197Au", "quadrupole_coupling_size_MHz": 1159, "highest_NQR_line_MHz": 587}, "C1": {"Vzz_1e21_V_per_m2": -5.55, "asymmetry": 0.01}, "C2": {"Vzz_1e21_V_per_m2": -5.64, "asymmetry": 0.04}, "C3": {"Vzz_1e21_V_per_m2": 2.69, "asymmetry": 0.28}, "N1": {"Vzz_1e21_V_per_m2": -8.6, "asymmetry": 0.11, "isotope": "14N", "quadrupole_coupling_size_MHz": 4.25, "highest_NQR_line_MHz": 3.3}, "N2": {"Vzz_1e21_V_per_m2": -6.88, "asymmetry": 0.05, "isotope": "14N", "quadrupole_coupling_size_MHz": 3.4, "highest_NQR_line_MHz": 2.59}, "N3": {"Vzz_1e21_V_per_m2": -6.59, "asymmetry": 0.35, "isotope": "14N", "quadrupole_coupling_size_MHz": 3.26, "highest_NQR_line_MHz": 2.73}, "H1": {"Vzz_1e21_V_per_m2": 3.22, "asymmetry": 0.11, "isotope": "2H", "quadrupole_coupling_size_MHz": 0.223, "highest_NQR_line_MHz": 0.173}, "H2": {"Vzz_1e21_V_per_m2": 2.61, "asymmetry": 0.06, "isotope": "2H", "quadrupole_coupling_size_MHz": 0.18, "highest_NQR_line_MHz": 0.138}, "H3": {"Vzz_1e21_V_per_m2": 2.6, "asymmetry": 0.04, "isotope": "2H", "quadrupole_coupling_size_MHz": 0.18, "highest_NQR_line_MHz": 0.137}, "H4": {"Vzz_1e21_V_per_m2": 3.45, "asymmetry": 0.1, "isotope": "2H", "quadrupole_coupling_size_MHz": 0.238, "highest_NQR_line_MHz": 0.185}}}, "structure": {"cell": {"a": 10.17, "b": 12.93, "c": 6.276, "beta": 120.55}, "sites": [["Ni", "2a", 0, 0, 0], ["Au", "2b", 0, 0.5, 0], ["Au", "2d", 0, 0.5, 0.5], ["C", "4h", 0, 0.3468, 0.5], ["C", "4i", 0.2837, 0, 0.9146], ["C", "8j", 0.085, 0.2152, 0.0926], ["N", "4h", 0, 0.2569, 0.5], ["N", "4i", 0.1627, 0, 0.8912], ["N", "8j", 0.1197, 0.121, 0.2443], ["H", "8j", 0.0842, 0.1322, 0.3681], ["H", "8j", 0.1188, 0.2856, 0.2045], ["H", "8j", 0.1479, 0.2115, -0.0056], ["H", "8j", 0.2344, 0.1093, 0.3431]], "relaxed_in": "r²SCAN+rVV10", "starting_structure": "a measured one from the Crystallography Open Database"}, "ground_state": {"method": "r²SCAN+rVV10", "program": "our DFT code", "energy_above_hull_meV_per_atom": 154, "magnetic_order": "ferromagnetic", "kind_of_order_is_decided_in_this_method": false}, "notes_on_the_results": {"notes": ["By Löwdin's projections in our DFT code, Au1's d orbitals hold 9.50 electrons, and dxy + dx²−y² − (dxz + dyz)/2 − dz² is +0.38, with z along the axis of Vzz; Au2's d orbitals hold 9.50 electrons, and dxy + dx²−y² − (dxz + dyz)/2 − dz² is +0.37, with z along the axis of Vzz. These counts move charge from anions to cations, so they compare only between sites with like neighbours, and to about 0.03 electron. A positive imbalance makes Vzz more positive, but uneven p orbitals, which aren't counted, often outweigh it.", "The gradient at Au1 and Au2 is less sure than the known error says. Those of linear gold(I) were 11 to 38% too small, and those of square-planar gold(III) up to 1.9 mm/s off, most of all where the measured one is near zero.", "The gradient at Ni is less sure than the known error says. In our repeats of gradients over 0.3 × 10²¹ V/m² that passed our other checks, our DFT code's and VASP's sizes differed by over a quarter at 17 of 48 sites of Ni, against 4% of the sites of most other elements.", "The remaining notes are on the crystal's structure and ground state.", "Its volume ends 7% smaller than in the measured structure from which it began. The calculation leaves out thermal and zero-point expansion.", "The magnetic order is undecided, since the lowest states are too close to rank with confidence."]}, "run_times": {"this_property": ["Our DFT code, r²SCAN+rVV10 single point with electric field gradients (35 atoms, 128 k-points, spin-polarised): 3.1 min on 4 vCPUs (Intel Xeon).", "Our DFT code, r²SCAN+rVV10 single point (35 atoms, 128 k-points, spin-polarised): 54 s on 16 vCPUs (AMD EPYC).", "Together these used 27 vCPU-minutes."]}}